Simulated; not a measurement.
{"formula": "Rb2ZnCl2F2", "space_group": "I4/mmm", "property": "spin–orbit splittings at the band edges", "method": {"name": "r²SCAN with spin–orbit coupling", "program": "dft", "known_error": "In our tests on 11 semiconductors with no atom heavier than tellurium, r²SCAN's split-off energies were typically 5% under the measured ones (in Carrier and Wei, arXiv:cond-mat/0403409), while its gaps are usually too narrow, and its spin splittings have had only one test against measurement (Sakano et al., arXiv:1205.3005)."}, "notes": ["The bands, and so the gap, were made self-consistent with spin–orbit coupling, with no atom moved.", "The crystal has an inversion, which with time reversal keeps every level twofold, so no band's spins are split.", "Coordinates of k are in the reciprocal axes of the conventional cell.", "The remaining notes are on the crystal's structure and ground state.", "The gap of a halide in r²SCAN is typically 25 to 35% too narrow, by our tests."], "structure": {"cell": {"a": 4.458, "c": 15.236}, "sites": [["Rb", "4e", 0, 0, 0.3767], ["Zn", "2a", 0, 0, 0], ["Cl", "4e", 0, 0, 0.1531], ["F", "4c", 0, 0.5, 0]], "relaxed_in": "r²SCAN", "starting_structure": "a calculated one from the Alexandria database"}, "values": {"r²SCAN_gap_without_the_coupling_eV": 4.82, "r²SCAN_gap_with_the_coupling_eV": 4.82, "valence_top_at": "zone-boundary point k = (0.5, 0.5, 0)", "conduction_bottom_at": "Γ", "valence_spin_splitting_meV": 0, "valence_spin_splitting_coefficient_α_eV_Å": 0, "conduction_spin_splitting_meV": 0, "conduction_spin_splitting_coefficient_α_eV_Å": 0}, "ground_state": {"method": "r²SCAN", "program": "dft", "energy_above_hull_meV_per_atom": 50, "magnetic_order": "none"}, "notes_on_the_results": {"notes": ["Without the coupling, neither edge is a threefold level that lies clear of the other bands, so no split-off energy is given."]}, "run_times": {"this_property": ["r²SCAN+SOC single point with band energies (7 atoms, 75 k-points, with a search for the band edges over many further k-points): 6 s on 16 vCPUs (Intel Xeon)."]}}